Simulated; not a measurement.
{"formula": "Mg2ZnTe3", "space_group": "Cc", "property": "point defect", "of": {"defect": "interstitial Te"}, "method": {"name": "r²SCAN+rVV10 supercell at one k-point, searched from several starting structures in PBEsol, corrected for its size, and set against HSE06's band edges", "program": "VASP 6.6.1, with our DFT code for the band edges and the permittivity, and pydefect 0.10.1 for the correction", "known_error": "This sort of defect wasn't checked systematically, but donors' levels deeper than 0.1 eV were 0.4 eV from measured ones on average, and anion vacancies' 0.6 eV; formation energies were 0.5 eV off for Schottky and Frenkel pairs, nearly all in halides, and a like calculation of neutral oxygen vacancies was 0.8 eV off."}, "notes": ["Charges from +2 to −2 were calculated, in a supercell of 48 atoms whose images lie 11.8 Å apart. There, at one mean-value k-point, away from Γ, VASP relaxed 17 defect structures with PBEsol, and then, with r²SCAN+rVV10, the best at each charge that the defect held. A relaxation stops, often at its first step in the second functional, once it is predicted to gain under 4 meV more in the first or 8 meV in the second, and that gain is counted. One that runs out of steps may have up to 50 meV left. The size correction (after Kumagai and Oba) uses a static permittivity of 8.2.", "Each charge's spin was chosen at a k-point that splits degenerate levels, and in PBEsol unless another came close there, so a higher one may be the true one. Only its likeliest places were calculated, so a lower one may have been missed. Only the nearest neighbours are listed, so longer bonds may be left out.", "The remaining notes are on the crystal's structure and ground state.", "The gap in r²SCAN+rVV10 is typically 20 to 30% too narrow, by our tests.", "With spin–orbit coupling a gap in r²SCAN+rVV10 is usually too narrow, so it needn't be nearer the real one than the gap without."], "caution": "Some of these results are doubtful; see the notes after them.", "structure": {"cell": {"a": 7.737, "b": 13.444, "c": 7.714, "beta": 109.17}, "sites": [["Mg", "4a", 0, 0.0841, 0], ["Mg", "4a", 0.0006, 0.253, 0.5006], ["Zn", "4a", 0.0012, 0.4199, 0.0014], ["Te", "4a", 0.3633, 0.4159, 0.1189], ["Te", "4a", 0.3799, 0.2421, 0.6199], ["Te", "4a", 0.3824, 0.077, 0.1364]], "relaxed_in": "r²SCAN+rVV10", "starting_structure": "a calculated one from the Alexandria database"}, "values": {"stable_charges": null, "transition_levels": null, "formation_energy_with_fermi_level_at_valence_band_top_eV": null, "formation_energy_with_fermi_level_in_mid_gap_eV": null}, "ground_state": {"method": "r²SCAN+rVV10", "program": "our DFT code", "energy_above_hull_meV_per_atom": 14, "magnetic_order": "none"}, "notes_on_the_results": {"notes": ["The band edges are HSE06's, by our DFT code, 2.9 eV apart. Aligned by the mean electrostatic potential, HSE06's valence-band top lies 0.27 eV below r²SCAN+rVV10's, and its conduction-band bottom 0.06 eV above r²SCAN+rVV10's, whose gap is 2.59 eV with the supercell's settings. These values leave out spin–orbit coupling, which narrows the ground state's gap by 0.25 eV. Unless it is said below, a deep level stays put while those edges move, so its depth changes by that edge's shift.", "The defect's levels aren't settled, since at a charge of −2 the whole cell rearranged. Started from the same rearrangement, the perfect supercell gains nothing that matters in PBEsol, so the rearrangement is the defect's own, and reaches too far for this cell.", "The study goes on without counting those runs of the defect, so none of the numbers below is settled. As the Fermi level rises through the gap, the defect's charge goes from +2 to +1, then 0, then −1, then −2. (+2/+1) lies 0.34 eV above the valence-band top and 2.59 eV below the conduction-band bottom. (+1/0) lies 0.36 eV above the valence-band top and 2.57 eV below the conduction-band bottom. (0/−1) lies 2.66 eV above the valence-band top and 0.27 eV below the conduction-band bottom. (−1/−2) lies 2.76 eV above the valence-band top and 0.17 eV below the conduction-band bottom.", "At a charge of −2, it has 1 Zn at 2.54 Å and 3 Mg at 2.66 to 2.70 Å. At a charge of −1, with one unpaired electron and 79% of the atoms' spin on two Te, it has 1 Zn at 2.56 Å, 3 Mg at 2.86 to 3.02 Å and 1 Te at 3.06 Å, and one Te atom has moved 1.3 Å away from it. At a charge of 0, it has 1 Zn at 2.55 Å, 1 Te at 2.74 Å and 2 Mg at 3.01 to 3.05 Å, and one Te atom has moved 1.4 Å away from it. At a charge of +1, with one unpaired electron and 69% of the atoms' spin on three Te, it has 1 Zn at 2.65 Å, 1 Te at 2.71 Å and 2 Mg at 3.04 to 3.13 Å, and one Te atom has moved 1.4 Å away from it. At a charge of +2, it has 1 Zn at 2.58 Å and 2 Te at 2.77 to 2.80 Å, and one Zn atom has moved 1.2 Å away from it.", "Formation energy, not settled: 1.92 eV with the Fermi level in mid-gap (1.22 eV at the valence-band top and 1.47 eV at the conduction-band bottom), under the conditions of growth that favour the defect most, with a chemical potential, counted from the element at 0 K, of −0.09 eV for Te, in equilibrium with solid MgTe from the Materials Project and solid MgTe₂ from the Materials Project. Under the conditions that favour it least, it costs 0.98 eV more. These energies put the crystal 14 meV per atom above its competing phases of other formulas, which is within the functional's error, so it is taken as level with them, which narrows the chemical potentials' range or fixes them.", "At a charge of +1 the defect can capture an electron from the conduction-band bottom, which frees 2.57 eV. Its luminescence isn't settled, since its levels aren't, so these numbers are only for information. The atoms then move, by 4.4 amu^½ Å in mass-weighted distance, and give 0.28 eV to phonons, so the emission peaks at 2.28 eV. Of that relaxation, 0.08 eV is the correction for the cell's size, mostly for the ions' polarisation beyond it. The motion and its forces are only those within the cell. By the forces that set off that motion, the phonons' mean energy is 22 meV, and so the Huang–Rhys factor is 13. That makes the band 0.19 eV wide at half its height in the cold, and 0.29 eV at 300 K. The two states' parabolas cross 4.6 eV up, which is the classical barrier to capture without light. Any error in HSE06's gap passes into these energies.", "At a charge of −2 at least one starting structure didn't settle, or rearranged the whole cell, and is left out. That near the conduction-band bottom, and at so high a charge, (−1/−2) may not lie in the gap at all, given the error of the correction for the cell's size. Not every starting structure settled in the search for a distortion that traps a hole at a charge of −2, so a lower state at a charge of −1 may have been missed.", "These further numbers aren't settled. Another state at a charge of −2 isn't counted, since the whole cell rearranged. If it is counted, then by r²SCAN+rVV10's own states, at +2, +1, 0, −1 and −2, (0/−2) lies 0.44 eV below the conduction-band bottom. At a charge of −1 the search for a trapped hole found one that is bound by 2.85 eV, but without the hole that structure relaxes in PBEsol to 0.29 eV below the counted one at −2."]}, "run_times": {"this_property": ["Our DFT code, r²SCAN single point, 2 runs (12 atoms): 28 s (3×3×3 k-mesh) and 40 s (5×5×5 k-mesh) on 4 vCPUs.", "Our DFT code, r²SCAN single point with band energies, 3 runs (12 atoms): from 17 s (4×4×4 k-mesh, bands at 4 k-points) to 2.6 min (3×3×3 k-mesh, bands at 80 k-points) on 4 vCPUs, summing to 3.2 min.", "Our DFT code, HSE06 single point with band energies (12 atoms, 3×3×3 k-mesh, bands at 3 k-points): 75 s on 16 vCPUs (AMD EPYC).", "Our DFT code, r²SCAN DFPT Γ-point phonons, permittivity and Born charges with their ground state (12 atoms, 36 k-points, further k-points of its own for the field's response): 8.8 min on 4 vCPUs (Intel Xeon Platinum 8259CL).", "pydefect, finite-size charge corrections, 27 runs: 2 to 4 s each on 4 vCPUs, summing to 68 s.", "Its runs, timed or not, include those on the perfect crystal, and any on an element, but not those behind its hull of competing phases."]}}